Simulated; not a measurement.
{"formula": "ScZrZn2", "space_group": "Cmcm", "property": "orbital make-up of the electronic states", "method": {"name": "r²SCAN, with Löwdin's projections of the states", "program": "our DFT code", "known_error": "In our tests on 61 crystals, our DFT code and VASP agreed within 0.05 eV on a centre and 1 point on a share nine times in ten, but another choice of orbitals often changes a share by 10 to 60% of itself, and typically moves a centre by 0.1 eV, or by 0.3 for an early metal's d and 0.7 for a metal's p."}, "notes": ["Our DFT code projects the states on free atoms' orbitals, made orthogonal by Löwdin's method, and our own script averages over energy, so counts and shares are approximate.", "A shell's centre is the mean energy of the middle 80% of its filled states, over all its element's atoms, and its marks are the means around their 10% and 90% points. Its count includes its share of the bonds, so a formally empty shell has one too.", "In our tests against measurement (in arXiv:1505.05245 and arXiv:2007.11150), r²SCAN put the d states of Zn and Cd 1.6 to 3.2 eV too high.", "Energies are from the Fermi level, and states are counted down to −17 eV. A shell may have gaps between its marks, so its centre is a mean and needn't be a level. Weight in a distant band can pull a mark far out, and the centre too.", "Densities of states are of both spins, and are converged to about 5%, except beside narrow peaks and in dips. Those at the Fermi level are averaged over about 0.1 eV, so beside a steep edge they take in its tail.", "The rest of the states lies in shells that aren't named, such as most elements' outer s, or in no orbital, as between the atoms. Most metals' empty p shells aren't projected on, so their neighbours' counts and shares take in part of that weight.", "The d shell of Sc is wide enough to take in part of the neighbours' states, so its weight in the filled states and at the Fermi level can be too high."], "caution": "The crystal's structure or ground state is in some doubt; see the notes after the results.", "values": {"filled_shells": {"Sc 3d": {"electrons_per_atom": 2.1, "centre_eV": -1.54, "lower_mark_eV": -4.8, "upper_mark_eV": -0.2}, "Zr 4d": {"electrons_per_atom": 3.6, "centre_eV": -1.59, "lower_mark_eV": -4.7, "upper_mark_eV": -0.2}, "Zn 3d": {"electrons_per_atom": 9.9, "centre_eV": -7.19, "lower_mark_eV": -7.3, "upper_mark_eV": -7.0}}, "states_at_the_fermi_level_per_eV_per_atom": 0.63, "mean_states_per_eV_per_atom_in_ranges_from_the_fermi_level": {"−1.5 to 0 eV": 0.74, "−0.3 to 0 eV": 0.81, "0 to 0.3 eV": 0.6, "0 to 1.5 eV": 0.68}, "shares_at_the_fermi_level_percent": {"Zr 4d": 42, "Sc 3d": 39, "Zn 3d": 1, "the rest": 18}, "states_at_the_fermi_level_per_eV_per_atom_of_its_element": {"Sc 3d": 0.97, "Zr 4d": 1.05, "Zn 3d": 0.015}}, "structure": {"cell": {"a": 6.674, "b": 9.411, "c": 4.688}, "sites": [["Sc", "4c", 0, 0.1255, 0.25], ["Zr", "4c", 0, 0.6235, 0.25], ["Zn", "8g", 0.2448, 0.8747, 0.25]], "relaxed_in": "r²SCAN", "starting_structure": "a calculated one from the Open Quantum Materials Database"}, "ground_state": {"method": "r²SCAN", "program": "our DFT code", "energy_above_hull_meV_per_atom": 16, "magnetic_order": "antiferromagnetic", "kind_of_order_is_decided_in_this_method": false}, "notes_on_the_results": {"notes": ["Within 1.5 eV of the Fermi level the density of states, per eV and atom and averaged over about 0.1 eV, is highest (1.05) at +1.35 eV. Within 1.5 eV of the Fermi level it is lowest (0.24) at +0.50 eV.", "The remaining notes are on the crystal's structure and ground state.", "Another structure of this formula, one from Alexandria in space group P4/mmm, lies 8 meV per atom below the crystal.", "The magnetic order is undecided, since the lowest states are too close to rank with confidence. Only some starts reach its moments, and DFT often gives such a metal moments that the real one lacks, so this one's may not be real."]}, "run_times": {"this_property": ["Our DFT code, r²SCAN single point with density of states (16 atoms, 192 k-points, 980-point k-mesh for the density of states, spin-polarised): 94 s on 16 vCPUs (AMD EPYC)."]}}